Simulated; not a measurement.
{"formula": "Bi3AsS6", "space_group": "Cmc2_1", "property": "Pockels effect", "method": {"name": "r²SCAN perturbation theory for χ⁽²⁾, the Raman tensors and the Born charges, and r²SCAN+rVV10 finite displacements for the vibrations at Γ, in a clamped cell at 0 K and at low optical frequency", "program": "The DFT code, with our own scripts for combining those by Veithen, Gonze and Ghosez's formula", "known_error": "In our tests on ten bulk crystals with gaps over 1.5 eV in r²SCAN, a main entry was typically 16% from the measured one and 0.6 to 1.3 times it, but three or four times off against films of AlN and GaN, and other entries were rougher."}, "notes": ["r is in Voigt's notation, with x, y and z along a, b and c. Symmetry gives the entries that aren't listed, and all change sign in the inverted crystal.", "Each largest value is over all polarisations of the light and directions of the field. The field's sense, which isn't given, is the one that makes r positive, and its parts' signs follow that.", "A field E changes the refractive index n by −n³rE/2.", "If spin–orbit coupling, which this response leaves out, makes the real gap narrower than r²SCAN's is without it, the electrons' response is probably larger.", "Where a cation has a lone pair, as Pb, Bi and Sn can, r²SCAN can greatly overstate the polar distortion, as it did in PbTiO₃ and Sn₂P₂S₆.", "The tests that give the known error had no compound of Bi.", "The remaining notes are on the crystal's structure and ground state.", "Without spin–orbit coupling, the gap in r²SCAN+rVV10 of a compound of Pb, Bi or Po can be far wider than the real one, as it is in PbTe and Bi₂Te₃.", "With spin–orbit coupling a gap in r²SCAN+rVV10 is usually too narrow, so it needn't be nearer the real one than the gap without."], "structure": {"cell": {"a": 10.864, "b": 13.618, "c": 6.904}, "sites": [["Bi", "4a", 0, 0.1069, 0], ["Bi", "8b", 0.192, 0.3888, 0.025], ["As", "4a", 0, 0.3324, 0.5966], ["S", "4a", 0, 0.2688, 0.2079], ["S", "4a", 0, 0.4721, 0.8176], ["S", "8b", 0.1556, 0.2451, 0.7356], ["S", "8b", 0.169, 0.0266, 0.2393]], "relaxed_in": "r²SCAN+rVV10", "starting_structure": "a calculated one from the Alexandria database"}, "values": {"largest_r_pm_per_V": 21.4, "largest_n3r_pm_per_V": 926, "largest_n3r_over_the_permittivity_along_the_field_pm_per_V": 20.4, "of_the_largest_r": {"light_polarised": "along c", "field": "along c", "electrons_part_pm_per_V": 3.66, "ions_part_pm_per_V": 17.7, "clamped_permittivity_along_the_field": 45.4, "vibrations_that_give_most": [{"frequency_cm-1": 131, "part_pm_per_V": 9.26, "kinetic_energy": "68% on S, 17% on Bi and 15% on As"}, {"frequency_cm-1": 64, "part_pm_per_V": 4.16, "kinetic_energy": "73% on Bi and 19% on As"}]}, "r_pm_per_V": {"r33": 21.4, "r13": -7.44, "r42": -3.5, "r51": -2.84, "r23": -0.16}, "electrons_parts_pm_per_V": {"r33": 3.66, "r13": -1.71, "r42": 0.45, "r51": -1.52, "r23": 0.5}, "ions_parts_pm_per_V": {"r33": 17.7, "r13": -5.73, "r42": -3.95, "r51": -1.32, "r23": -0.66}, "refractive_indices_for_light_polarised": {"along a": 3.319, "along b": 3.315, "along c": 3.514}}, "ground_state": {"method": "r²SCAN+rVV10", "program": "dft", "energy_above_hull_meV_per_atom": 89, "magnetic_order": "none"}, "notes_on_the_results": {"notes": ["The electrons' response keeps r²SCAN's own gap, which is about 1.7 eV on its k-mesh, though a mesh can miss the band edges. The cell is clamped, as above its acoustic resonances, so the part that a piezoelectric strain adds is left out.", "The product n³r is largest for about the same light and field as r.", "The ratio of n³r to the clamped permittivity along the field is largest for about the same light and field as r."]}, "run_times": {"this_property": ["r²SCAN DFPT Raman tensors and χ⁽²⁾ with their ground state (20 atoms, 36 k-points, 96-point k-mesh for the density and further k-points of its own for the field's response): 14 min on 16 vCPUs (Intel Xeon).", "r²SCAN+rVV10 finite-difference Γ-point phonons with their ground state (20 atoms, 36 k-points): 6.8 min on 16 vCPUs (Intel Xeon).", "r²SCAN DFPT permittivity and Born charges with their ground state (20 atoms, 36 k-points, further k-points of its own for the field's response): 1.9 min on 16 vCPUs (Intel Xeon).", "Together these used 6.2 vCPU-hours."]}}